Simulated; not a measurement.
{"property": "core-level binding energies and their shifts (XPS)", "surface": "Ru(0001), with a quarter layer of O in hcp hollows (2×2)", "species": "What this step leaves on the surface.", "step": "Dissociative adsorption, on Ru(0001), with a quarter layer of O in hcp hollows (2×2): H₂O dissociates at a bond to H", "equation": "H₂O → OH* + H*", "notation": "A star marks what is bound to the surface.", "molecules": ["H₂O, water"], "structure_from": "r²SCAN+rVV10 in our DFT code relaxed it, after a search with a learned potential. In that functional the step's energy is -0.74 eV, where a negative one is downhill. That doesn't show that the step occurs, and the product may have lower forms.", "series": ["Core levels after a step on several surfaces: H₂O dissociates at a bond to H, changing the surface", "Core levels after a step on Ru(0001), with a quarter layer of O in hcp hollows (2×2): HY dissociates at a bond to H, changing the molecule HY"], "slab": "The slab was cut from the bulk crystal, with 4 atomic layers. The lowest 2 are held at the bulk's places. Here its cell has 64 Ru, 5 O and 2 H in all, on 1.01 nm², which makes 0.99 of the added species per nm².", "definition": "A binding energy is the energy that takes one electron out of that atom's core shell, with the other electrons relaxed and the nuclei held, as in the main line of an X-ray photoelectron spectrum (XPS). It counts from the Fermi level. For a shift from a gas, the clean face's work function is added. A shift is this line less the other, so that a positive one is a higher binding energy. Its initial-state part is the change in the depth of the shell's Kohn–Sham level without a hole, and its final-state part is the rest, which is negative where the hole is better screened. Satellites, multiplets and vibrations are left out.", "method": "Plane-wave PAW DFT in VASP 6.6.1, in r²SCAN, RPBE and PBEsol, all on that one structure, with a cutoff of 450 eV, real-space projectors, Gaussian smearing of 0.15 eV, a shifted 3×3 mesh, and the Coulomb kernel cut off across the vacuum. The PAW files are Ru, O and H. Each energy is the difference of two self-consistent total energies, with and without the hole (ΔSCF). The hole is spherical and has no spin, and the rest of the core is frozen. The runs have no spin. The electron goes to the Fermi level. Our own classical correction, for a charge and its mirror image with the calculated dipole, takes out the repulsion of the hole's periodic images. Charges are Bader's, from critic2, and count the hole's own. They're only a rough guide to a shift, since a hole makes its atom's basin swell, and the border between two atoms of one element moves easily. So a species' gain of Bader electrons overstates what the hole draws from the slab, most of all where its atom is bonded to the surface. A bond here is a distance within about 0.4 Å of the sum of two covalent radii.", "scale": "The calculation gives only differences, so each functional is made to match one measured line of each element, which no shift depends on: O 1s at 539.9 eV in H2O gas (as given by Ozaki et al., 2016); Ru 3d5/2 at 280 eV from the Fermi level in ruthenium (as given by the X-Ray Data Booklet).", "known_errors": "Our lab check was on faces of metals, clean and with atoms or small molecules. r²SCAN missed 19 measured shifts of the substrate's own top atoms by 0.07 eV on average, or 20% of their mean size (RPBE by 0.06 eV and PBEsol by 0.06 eV), and by 0.1 at most, and had the right sign in 15 of the 15 of 0.2 eV or more. It missed 34 binding energies by 0.20 eV on average, or 0.05% (RPBE by 0.26 eV and PBEsol by 0.27 eV), and by 0.7 at most. In a change of those from one species or surface to another it missed by 0.29 eV, or 23% of the changes' mean size. That met our own marks. On the molecules by which we chose the PAW files, r²SCAN's shifts differed on average from those of all-electron PySCF, whose whole core relaxes, by 0.03 eV for O (2%; 8 molecules; 0.05 eV in the final-state part alone) and 0.34 eV for Ru (5%; 3 molecules; 0.07 eV in the final-state part alone). In tests on Al, Cu or Ru, a line moved by 0.02 eV on average and 0.07 at most with the holes twice as far apart, at the same coverage (6 holes, in PBEsol); by 0.01 eV on average and 0.02 at most with a finer k-mesh (6 holes, in PBEsol); by 0.04 eV on average and 0.14 at most with a cutoff of 600 eV and exact projectors (6 holes, in r²SCAN). At the top of a tall species the holes' distance moved one by 0.11 eV. No thicker slab of a metal was tested. No shift of a surface species from a free molecule was checked against measurements, and such a one also has the error of the face's vacuum level. The lines are for this coverage, and include the field of the species in the other cells. In three PBEsol tests outside metals, a quarter of the coverage moved a line by 0.14 to 0.37 eV, or 14 to 27% of the species' change to the vacuum level. A line also depends on its structure: bonds 0.02 Å shorter moved one molecule's Hf 4f by 0.22 eV.", "substrate": {"about": "Its own lines are of a hole in a supercell of 96 atoms of the bulk crystal, at the slab's calculated lattice. The scales' crystals have lattices of their own, so even a pure metal's line can differ a little from the one that sets its scale.", "binding_energy_eV": {"Ru 3d5/2": {"r²SCAN": 279.99, "RPBE": 280.0, "PBEsol": 279.99}}, "clean_face's_work_function_eV": {"r²SCAN": 5.21, "RPBE": 5.02, "PBEsol": 5.3}, "work_function_with_the_species_in_r²SCAN_eV": 5.06}, "lines": [{"line": "O 1s", "atom": "O1", "which_is": "O in OH, bonded to H, and to 2 Ru of the surface", "atoms_like_it_with_itself": 1, "bond_lengths_ang": {"H": [0.97], "surface Ru": [2.08, 2.15]}, "height_over_the_clean_face's_outermost_heavy_atom_ang": 0.5, "binding_energy_eV": {"r²SCAN": 530.77, "RPBE": 530.84, "PBEsol": 530.98}, "shifts": [{"from": "free H2O's O bonded to 2 H", "eV": {"r²SCAN": -3.91, "RPBE": -4.03, "PBEsol": -3.62}, "initial-state_part_in_r²SCAN_eV": 1.42, "final-state_part_in_r²SCAN_eV": -5.33}], "in_r²SCAN": {"bader_charge_without_and_with_the_hole_e": [-1.08, -0.79], "species'_gain_of_bader_electrons_with_the_hole": 0.53, "correction_for_the_hole's_images_already_included_eV": -0.01}}, {"line": "Ru 3d5/2", "atom": "Ru2", "which_is": "surface Ru bonded to H, O and 9 Ru, and to O of the species", "atoms_like_it_with_itself": 1, "bond_lengths_ang": {"H": [1.84], "O": [2.05], "Ru": "2.58 to 2.88", "species O": [2.15]}, "height_over_the_clean_face's_outermost_heavy_atom_ang": -1.0, "binding_energy_eV": {"r²SCAN": 280.25, "RPBE": 280.23, "PBEsol": 280.23}, "shifts": [{"from": "the substrate's own line", "eV": {"r²SCAN": 0.25, "RPBE": 0.24, "PBEsol": 0.24}, "initial-state_part_in_r²SCAN_eV": 0.32, "final-state_part_in_r²SCAN_eV": -0.07}], "in_r²SCAN": {"bader_charge_without_and_with_the_hole_e": [0.44, 0.11], "correction_for_the_hole's_images_already_included_eV": 0.0}}, {"line": "Ru 3d5/2", "atom": "Ru3", "which_is": "surface Ru bonded to H, O and 9 Ru", "atoms_like_it_with_itself": 1, "bond_lengths_ang": {"H": [1.91], "O": [2.01], "Ru": "2.55 to 2.84"}, "height_over_the_clean_face's_outermost_heavy_atom_ang": -1.1, "binding_energy_eV": {"r²SCAN": 280.05, "RPBE": 280.04, "PBEsol": 280.04}, "shifts": [{"from": "the substrate's own line", "eV": {"r²SCAN": 0.06, "RPBE": 0.05, "PBEsol": 0.04}, "initial-state_part_in_r²SCAN_eV": 0.13, "final-state_part_in_r²SCAN_eV": -0.07}], "in_r²SCAN": {"bader_charge_without_and_with_the_hole_e": [0.28, -0.04], "correction_for_the_hole's_images_already_included_eV": 0.0}}, {"line": "Ru 3d5/2", "atom": "Ru4", "which_is": "surface Ru bonded to 9 Ru, and to O of the species", "atoms_like_it_with_itself": 1, "bond_lengths_ang": {"Ru": "2.56 to 2.74", "species O": [2.08]}, "height_over_the_clean_face's_outermost_heavy_atom_ang": -1.2, "binding_energy_eV": {"r²SCAN": 279.77, "RPBE": 279.79, "PBEsol": 279.81}, "shifts": [{"from": "the substrate's own line", "eV": {"r²SCAN": -0.22, "RPBE": -0.21, "PBEsol": -0.19}, "initial-state_part_in_r²SCAN_eV": -0.16, "final-state_part_in_r²SCAN_eV": -0.06}], "in_r²SCAN": {"bader_charge_without_and_with_the_hole_e": [0.19, -0.11], "correction_for_the_hole's_images_already_included_eV": 0.0}}, {"line": "Ru 3d5/2", "atom": "Ru5", "which_is": "surface Ru bonded to H and 9 Ru", "atoms_like_it_with_itself": 1, "bond_lengths_ang": {"H": [1.87], "Ru": "2.56 to 2.75"}, "height_over_the_clean_face's_outermost_heavy_atom_ang": -1.2, "binding_energy_eV": {"r²SCAN": 279.53, "RPBE": 279.55, "PBEsol": 279.55}, "shifts": [{"from": "the substrate's own line", "eV": {"r²SCAN": -0.47, "RPBE": -0.45, "PBEsol": -0.44}, "initial-state_part_in_r²SCAN_eV": -0.39, "final-state_part_in_r²SCAN_eV": -0.08}], "in_r²SCAN": {"bader_charge_without_and_with_the_hole_e": [0.05, -0.25], "correction_for_the_hole's_images_already_included_eV": 0.0}}], "agreement_of_the_functionals": {"shifts_whose_sign_they_agree_on": 4, "shifts_whose_sign_they_disagree_on": 0, "other_shifts_within_0.1_eV_of_zero_in_one_or_more": 1, "their_mean_span": "0.10 eV, or 10% of the shifts' mean size"}, "clean_face's_top_atoms'_binding_energies_in_r²SCAN_eV": ["O bonded to 3 Ru, 0.0 Å deep: 530.12", "Ru bonded to O and 9 Ru, 1.1 Å deep: 280.10", "Ru bonded to 9 Ru, 1.2 Å deep: 279.49", "Ru bonded to 12 Ru, 3.2 Å deep: 280.20"], "structure": {"about": "In Å, with z along the outward normal. The atoms with lines are numbered, and the rest of the species and the slab's nearest atoms follow.", "cell_ang": [[10.788, 0.0, 0.0], [-5.394, 9.343, 0.0], [0.0, 0.0, 19.0]], "atoms": ["O1 0.00 0.00 0.00", "Ru2 -1.52 -0.33 -1.49", "Ru3 -2.84 1.93 -1.62", "Ru4 1.10 -0.39 -1.72", "Ru5 -4.26 -0.41 -1.71", "H -0.08 -0.71 0.65", "H -2.97 0.33 -0.57", "O -4.29 2.75 -0.49", "O -1.56 -2.11 -0.48", "Ru -0.29 1.94 -1.66", "Ru -2.89 0.38 -3.72", "Ru -0.24 0.38 -3.76", "Ru 1.14 -1.98 -3.73", "Ru -4.26 -1.98 -3.74", "Ru -5.63 0.39 -3.73", "Ru 2.51 0.39 -3.73", "Ru -1.57 2.69 -3.74", "Ru -1.56 4.27 -1.74", "Ru -5.53 -2.77 -1.64", "Ru -4.25 2.71 -3.79", "Ru -6.95 -0.31 -1.64", "Ru -3.00 -2.80 -1.64", "Ru -5.69 1.89 -1.64", "Ru -0.13 -2.82 -1.66", "Ru 2.41 -2.78 -1.64", "Ru 2.57 1.89 -1.64", "Ru -1.57 -1.95 -3.77", "Ru -4.26 4.36 -1.64", "O 1.16 2.74 -0.53", "O -6.96 -1.96 -0.50"]}, "run_times": ["the ground state of a slab in VASP, in PBEsol and then RPBE and then r²SCAN (71 atoms): 1,605 s on 16 vCPUs (AMD EPYC).", "a core hole of a slab in VASP, in PBEsol and then RPBE and then r²SCAN, 5 runs (71 atoms): 1,322 to 2,163 s each on 16 vCPUs (AMD EPYC, Intel Xeon)."]}